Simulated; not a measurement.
{"material": "amorphous Ge₁₂Se₈₈", "nominal_atomic_percent": {"Ge": 12.0, "Se": 88.0}, "how_its_cells_were_made": "A learned potential (a NEP) cooled 6 melts of about 100 atoms (starting temperature 1200 K) at 0.7 K/ps, under 0.3 GPa, and another, PET-MAD, annealed them. VASP, in r²SCAN+rVV10 without spin, then relaxed each glass's atoms and volume at 0 K. The melts were cooled under a load, which was chosen to bring six trial glasses near their measured densities. So fast a quench leaves more disorder than a real glass has, and the composition may really crystallise or unmix.", "cell": "Number 5 of 6. One cell's values scatter about the glass's.", "atoms_in_the_cell": {"Ge": 12, "Se": 88}, "structure": {"method": "A learned potential's quench, last relaxed in r²SCAN+rVV10 by our DFT code.", "cubic_cell_side_angstrom": 14.496, "positions_angstrom": {"Ge": [[12.45, 8.62, 5.25], [6.05, 13.2, 11.75], [14.04, 4.17, 9.26], [8.18, 3.58, 8.04], [14.47, 7.47, 7.99], [0.14, 12.43, 13.58], [8.69, 4.02, 1.11], [5.76, 5.2, 6.05], [3.4, 11.17, 13.07], [13.74, 1.78, 7.41], [11.85, 9.9, 8.36], [7.27, 1.47, 13.69]], "Se": [[9.31, 2.14, 6.5], [13.05, 4.77, 11.34], [9.02, 12.38, 2.93], [13.19, 10.52, 6.49], [8.41, 7.8, 9.91], [2.85, 8.95, 13.73], [6.29, 9.21, 5.93], [6.43, 2.6, 11.78], [14.03, 6.91, 5.7], [3.94, 6.75, 6.17], [11.82, 4.94, 2.89], [9.68, 9.73, 7.34], [2.67, 5.17, 3.05], [12.75, 14.14, 7.04], [13.1, 9.51, 12.06], [6.1, 2.62, 8.65], [6.73, 2.68, 1.14], [13.75, 12.92, 8.78], [7.93, 6.28, 1.01], [12.41, 8.99, 2.88], [7.71, 5.79, 7.28], [1.29, 11.82, 1.08], [12.61, 11.14, 13.66], [9.9, 3.6, 3.14], [4.31, 5.81, 12.95], [9.29, 0.61, 8.31], [2.48, 5.07, 5.39], [5.7, 10.7, 2.61], [12.3, 0.16, 0.5], [10.13, 6.68, 12.7], [7.4, 9.64, 1.41], [4.41, 14.33, 10.39], [4.99, 7.88, 13.68], [6.17, 4.4, 3.82], [2.77, 11.46, 4.44], [13.61, 7.66, 13.56], [8.69, 9.05, 3.37], [2.44, 8.84, 10.25], [4.91, 8.99, 4.02], [5.47, 10.9, 11.93], [12.7, 12.32, 3.23], [1.52, 13.41, 4.07], [4.65, 8.0, 9.98], [1.31, 5.67, 8.8], [13.95, 3.53, 0.19], [4.66, 5.76, 10.5], [2.01, 0.07, 6.12], [0.38, 1.94, 9.48], [1.8, 8.76, 2.35], [0.28, 6.22, 12.22], [3.13, 0.66, 12.09], [9.31, 9.75, 11.12], [14.19, 0.26, 13.56], [12.57, 3.87, 7.42], [12.46, 7.77, 9.26], [7.98, 6.38, 11.69], [10.41, 7.81, 2.39], [5.15, 12.6, 6.8], [1.8, 3.42, 0.09], [13.59, 3.45, 2.55], [0.94, 6.62, 2.33], [8.23, 13.34, 10.84], [1.56, 11.97, 11.74], [6.83, 0.57, 4.24], [13.01, 0.12, 2.73], [3.38, 12.69, 0.44], [0.81, 1.99, 5.61], [6.32, 13.83, 14.02], [10.3, 7.87, 6.02], [10.75, 12.36, 4.51], [10.72, 1.7, 9.79], [3.47, 1.98, 3.19], [4.23, 2.81, 12.55], [10.02, 3.55, 13.67], [9.62, 1.22, 13.61], [7.92, 11.8, 9.08], [9.4, 3.66, 10.13], [4.74, 14.45, 3.38], [1.41, 9.36, 8.21], [9.54, 8.88, 13.27], [2.02, 1.41, 1.43], [5.84, 6.0, 2.13], [4.97, 10.36, 7.48], [8.45, 0.13, 2.58], [7.5, 12.88, 7.04], [4.98, 3.01, 6.62], [11.98, 11.78, 9.86], [1.32, 9.59, 4.61]]}}, "density": {"method": "The volume that VASP's r²SCAN+rVV10 gave after the learned potential's quench.", "known_error": "It was about 4% under the measured density in 32 chalcogenide glasses and films.", "g_per_cm3": 4.26}, "thermal_conductivity": {"method": "Calculated by the harmonic theory of Allen and Feldman, in r²SCAN+rVV10 without spin, by our plane-wave PAW DFT code. That relaxed the cell's atoms again at its volume, to 0.003 eV/Å, and found its force constants by perturbation theory, at 300 eV and Γ. They were interpolated to 4×4×4 wavevectors, with the long-ranged forces of the Born charges. A mode's diffusivity sums its couplings to the others by the heat flux, and we gave that sum's delta function a Gaussian's standard deviation of 0.36 meV, which is four spacings of the lower half of the modes. The modes have Bose–Einstein statistics, and the structure is frozen at every temperature. Anharmonicity, the long free paths of sound waves, any electrons' heat and a film's interfaces are left out.", "known_error": "It usually reads low, and it failed its check on changes. For about 35 chalcogenide glasses and films at room temperature, it gave a median of about 0.75 of the measured value, and 0.6 to 1.15 for eight in ten. Most bulk selenides read about 0.7, as did Ge₂Sb₂Te₅, the best-measured film, while one laboratory's films and two Te-rich glasses mostly read high. It followed the changes among bulk Ge–Ga–Se glasses, but among like tellurides it did worse than assuming none. Other temperatures are unchecked, and many such glasses soften or crystallise below 600 K.", "at_300_k_w_per_m_k": 0.138, "along_x_y_and_z_at_300_k_w_per_m_k": [0.138, 0.163, 0.112], "by_temperature_w_per_m_k": {"100 K": 0.127, "150 K": 0.133, "200 K": 0.136, "250 K": 0.137, "300 K": 0.138, "400 K": 0.139, "500 K": 0.139, "600 K": 0.139}}, "dielectric_response": {"method": "Perturbation theory in r²SCAN+rVV10 by our DFT code, on one shifted k-point, with the ions' part from the harmonic modes at Γ. One soft mode can dominate that part in a cell.", "known_error": "These weren't checked against measurements, and defect levels in a quenched cell's gap can inflate them. In 99 chalcogenide cells the electronic constant was a median 6% above that of a method in VASP, and the static one 9%.", "electronic_dielectric_constant": 7.09, "static_dielectric_constant": 8.65, "mean_born_charges_e": {"Ge": 2.31, "Se": -0.31}}, "run_times": ["r²SCAN+rVV10 relaxation, perturbation theory with a field and Allen–Feldman sums in our DFT code (100 atoms): 1,109 s on 16 vCPUs (AMD EPYC)."]}